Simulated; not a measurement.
{"formula": "MgCdS2", "space_group": "Pna2_1", "property": "electric field gradients and quadrupole couplings", "method": {"name": "r²SCAN", "program": "dft", "known_error": "In our tests on 74 crystals, 83 quadrupole couplings of various elements lay typically 10% from the measured ones, and within 25% four times in five, though small ones can be far off."}, "notes": ["The gradients are for atoms at rest. Vzz is the tensor's principal value of largest size. A coupling is the size of eQVzz/h, for the isotope's tabulated quadrupole moment Q (Stone, IAEA, INDC(NDS)-0833, 2021). A site's number counts its element's sites in the structure's order.", "The remaining notes are on the crystal's structure and ground state.", "The gap in r²SCAN is typically 20 to 30% too narrow, by our tests."], "caution": "Some of these results are doubtful; see the notes after them.", "structure": {"cell": {"a": 7.085, "b": 8.175, "c": 6.623}, "sites": [["Mg", "4a", 0.0823, 0.1255, 0], ["Cd", "4a", 0.0853, 0.6244, 0.0002], ["S", "4a", 0.0766, 0.1184, 0.37], ["S", "4a", 0.0893, 0.6317, 0.3858]], "relaxed_in": "r²SCAN", "starting_structure": "a calculated one from the Alexandria database"}, "values": {"sites": {"Mg": {"Vzz_1e21_V_per_m2": -0.097, "asymmetry": 0.92, "Vzz_axis": "at 24° to its shortest bond (to S)", "isotope": "25Mg", "quadrupole_coupling_size_MHz": 0.466, "highest_NQR_line_MHz": 0.125}, "Cd": {"Vzz_1e21_V_per_m2": 0.56, "asymmetry": 0.91}, "S1": {"Vzz_1e21_V_per_m2": -3.5, "asymmetry": 0.81, "isotope": "33S", "quadrupole_coupling_size_MHz": 5.87, "highest_NQR_line_MHz": 3.24}, "S2": {"Vzz_1e21_V_per_m2": -3.41, "asymmetry": 0.83, "isotope": "33S", "quadrupole_coupling_size_MHz": 5.72, "highest_NQR_line_MHz": 3.17}}}, "ground_state": {"method": "r²SCAN", "program": "dft", "energy_above_hull_meV_per_atom": 11, "magnetic_order": "none"}, "notes_on_the_results": {"notes": ["Where the asymmetry is near 1, Vzz's sign and axis say little."]}, "run_times": {"this_property": ["r²SCAN single point with electric field gradients (16 atoms, 96 k-points): 28 s on 4 vCPUs (AMD EPYC)."]}}